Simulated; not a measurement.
{"formula": "Ba5Pt2O9", "space_group": "P321", "property": "point defect", "of": {"defect": "Ba vacancy", "site": ["Ba", "1a", 0, 0, 0]}, "method": {"name": "HSE06 supercell at one k-point, with the atoms held where r²SCAN left them after a search in PBEsol, and corrected for its size", "program": "VASP 6.6.1, with our DFT code for the band gap and the permittivities, and pydefect 0.10.1 for the correction", "known_error": "This sort of defect wasn't checked systematically, but donors' levels deeper than 0.1 eV were 0.3 eV from measured ones on average, and anion vacancies' 0.5 eV; it binds localised holes less deeply than our study in r²SCAN, by up to 2 eV in the widest gaps."}, "notes": ["At a charge of 0 or above, the vacancy's holes can bond the anions around it in many ways. So further starting structures brought those anions together, or moved one towards the empty site. The most promising new structures, if any, were also relaxed in r²SCAN, and count where it finds them clearly lower. A still lower one isn't ruled out.", "In such a compound of Pt, HSE06's gap may be too wide as well as too narrow, and the levels' depths err with it.", "The remaining notes are on the crystal's structure and ground state.", "In our tests on compounds of Rh, Ir, Pd, Pt or Au with oxygen or a halogen, the gap in r²SCAN was typically 30 to 50% narrower than HSE06's, which may itself be too wide.", "With spin–orbit coupling a gap in r²SCAN is usually too narrow, so it needn't be nearer the real one than the gap without."], "caution": "The crystal's structure or ground state is in some doubt; see the notes after the results.", "structure": {"cell": {"a": 10.188, "c": 8.926}, "sites": [["Ba", "1a", 0, 0, 0], ["Ba", "2d", "1/3", "2/3", 0.2466], ["Ba", "3e", 0.6339, 0, 0], ["Ba", "3f", 0.6697, 0, 0.5], ["Ba", "6g", 0.0313, 0.3347, 0.7361], ["Pt", "2c", 0, 0, 0.3458], ["Pt", "2d", "1/3", "2/3", 0.5912], ["Pt", "2d", "1/3", "2/3", 0.9001], ["O", "3f", 0.1484, 0, 0.5], ["O", "6g", 0.0069, 0.8329, 0.2215], ["O", "6g", 0.1718, 0.6497, 0.7458], ["O", "6g", 0.1754, 0.4897, 0.0251], ["O", "6g", 0.1764, 0.4938, 0.4664]], "relaxed_in": "r²SCAN", "starting_structure": "a calculated one from the Materials Project"}, "values": {"host_band_gap_eV": 3.67, "stable_charges": [0, -1, -2], "further_charges_may_be_stable": true, "transition_levels": [{"charges": "0/-1", "above_valence_band_eV": null, "below_conduction_band_eV": null}, {"charges": "-1/-2", "above_valence_band_eV": 0.77, "below_conduction_band_eV": 2.91}]}, "ground_state": {"method": "r²SCAN", "program": "our DFT code", "energy_above_hull_meV_per_atom": 0, "magnetic_order": "none"}, "notes_on_the_results": {"notes": ["Charges from +2 to −2 were calculated, in a supercell of 96 atoms whose images lie 10.2 Å apart. There, at one mean-value k-point, away from Γ, VASP relaxed 19 defect structures with PBEsol, and then, with r²SCAN, the best at each charge that the defect held. A relaxation stops, often at its first step in the second functional, once it is predicted to gain under 4 meV more in the first or 8 meV in the second, and that gain is counted. One that runs out of steps may have up to 50 meV left. The size correction (after Kumagai and Oba) uses a static permittivity of 16.1 to 19.2 by axis. Of three sites it is on the one that is lowest at a charge of −2, by 0.07 and 0.66 eV in PBEsol. Its other charges were started only there, and on another site its levels may differ. Of the five sites that Ba has, only three were calculated.", "VASP then ran HSE06 on two of the defect's structures and on the perfect cell, with the atoms held. Those are the states that were stable in r²SCAN or might become so, and the hybrid hasn't tested any other charge. The valence-band top is the perfect cell's highest level, moved by r²SCAN's step from its k-point to the true top, and the gap of 3.7 eV is HSE06's by our DFT code. These values leave out spin–orbit coupling, which narrows the ground state's gap by 0.12 eV.", "As the Fermi level rises through the gap, the defect's charge goes from 0 to −1, then −2. (0/−1) isn't settled: at a charge of 0, a further hole may well be held like the one before it, but this method can't show by how much. (−1/−2) lies 0.77 eV above the valence-band top and 2.91 eV below the conduction-band bottom. It isn't known whether the defect can turn positive.", "Counting from the valence-band top, the study from r²SCAN's energies, in the same gap, has (0/−1) not settled; (−1/−2) at 0.96 eV. That study's energy at a charge of −1 isn't plain r²SCAN's, whose self-interaction tends to spread a carrier. The trapped hole's energy is taken from its orbital, as calculated in the same structure without that carrier.", "At a charge of −2, its 6 nearest O (at first 2.63 Å away) move about 0.05 Å outwards, and its 2 nearest Pt (at first 3.09 Å away) move about 0.05 Å inwards. At a charge of −1, with one unpaired electron and 88% of the atoms' spin on one Pt and two O, its 6 nearest O (at first 2.63 Å away) move about 0.05 Å outwards, and its 2 nearest Pt (at first 3.09 Å away) move about 0.05 Å inwards.", "With self-interaction taken out, the study in r²SCAN traps a hole 0.96 eV from the valence-band top, at a charge of −1. Methods can differ by half an eV or more on such a carrier, even on one structure.", "The remaining notes are on the crystal's structure and ground state.", "The ground state's band edges weren't searched for again with spin–orbit coupling, so its gap with that may be too wide."]}, "run_times": {"this_property": ["Our DFT code, r²SCAN single point (48 atoms, 18 k-points): 55 s on 4 vCPUs (AMD EPYC).", "Our DFT code, HSE06 single point with band energies (48 atoms, 18 k-points, bands at 1 k-point): 6.2 min on 32 vCPUs (AMD EPYC).", "Our DFT code, r²SCAN single point with band energies (48 atoms, 36 k-points, bands at 4 k-points): 20 s on 16 vCPUs (AMD EPYC).", "Our DFT code, r²SCAN DFPT Γ-point phonons, permittivity and Born charges with their ground state (48 atoms, 3×3×3 k-mesh, further k-points of its own for the field's response): 7.3 min on 16 vCPUs (AMD EPYC).", "pydefect, finite-size charge corrections, 23 runs: 2 to 5 s each on 4 vCPUs, summing to 66 s.", "Its runs, timed or not, include those on the perfect crystal, and the semilocal search for the defect's structures."]}}